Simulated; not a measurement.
{"formula": "SrIn2As2", "space_group": "P6_3/mmc", "property": "the elastic constants, and the bulk, shear and Young's moduli", "method": {"name": "small strains, starting from the crystal as relaxed in LDA", "program": "our DFT code", "run_in": "LDA", "as_run": ["Our DFT code strained the relaxed crystal, in LDA."], "in_general": "The cell is strained slightly along each independent direction, its atoms are relaxed, and the elastic constants are read from the stresses, in the ground state's own method and magnetic order. The moduli are Hill's means for a dense polycrystal at 0 K. They say how a perfect crystal gives at first, and nothing of when it yields or breaks. Our DFT code, VASP or ABINIT gives the forces and stresses, and our own scripts fit the constants to them. Outside our DFT code they also relax the atoms, and they correct VASP's stress for its cutoff."}, "notes": ["Our DFT code strained the relaxed crystal, in LDA."], "structure": {"cell": {"a": 4.184, "c": 17.74}, "sites": [["Sr", "2a", 0, 0, 0], ["In", "4f", "1/3", "2/3", 0.1727], ["As", "4f", "1/3", "2/3", 0.6078]], "relaxed_in": "LDA", "starting_structure": "a calculated one from the Materials Project"}, "values": {"bulk_modulus_in_GPa": 54, "shear_modulus_in_GPa": 33, "Young's_modulus_in_GPa": 81}, "notes_on_the_results": {"notes": ["Elastic constants in GPa (atoms relaxed under strains of about 1%, x along a and y in the plane of a and b): C₁₁ = 99.8, C₁₂ = 30.9, C₁₃ = 32.2, C₃₃ = 94.2, C₄₄ = 31.1.", "A polycrystal, by Hill's mean: bulk modulus 53.8 GPa, shear modulus 32.5 GPa, Young's modulus 81.2 GPa, Poisson's ratio 0.25."]}, "run_times": {"this_calculation": ["Our DFT code, LDA relaxation in a fixed cell for the elastic constants, 5 runs (10 atoms, 1,024 k-points): from 16 s to 2.2 min (both of those: 4 steps) on 16 vCPUs, summing to 4.6 min.", "Our DFT code, LDA single point for the elastic constants (10 atoms, 1,024 k-points): 17 s on 4 vCPUs (AMD EPYC).", "Together these used 74 vCPU-minutes."]}}